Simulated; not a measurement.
{"formula": "CdTe", "space_group": "F-43m", "property": "pair of antisites", "of": {"defect": "Cd and Te on each other's sites", "charge": 0}, "method": {"name": "r²SCAN+rVV10 supercell, relaxed in a fixed cell", "program": "dft", "known_error": "It wasn't checked against measurement; in seven tests a larger cell changed it by up to 0.34 eV, and may change it by more where the two atoms aren't neighbours or leave their sites."}, "notes": ["Two nearby atoms of unlike elements, from among Cd and Te, were exchanged in a supercell of 64 atoms that repeats every 13.0 Å, and all atoms were relaxed in the fixed cell.", "Only the neutral defect was calculated, though in a crystal with a gap a charged one may cost less.", "The values leave out spin–orbit coupling.", "The remaining notes are on the crystal's structure and ground state.", "Without spin–orbit coupling, a narrow gap in r²SCAN+rVV10 of a compound of Sb, Te, Hg or Tl can be too wide as well as too narrow.", "With spin–orbit coupling a gap in r²SCAN+rVV10 is usually too narrow, so it needn't be nearer the real one than the gap without."], "values": {"energy_to_exchange_two_nearby_atoms_eV": 4.88}, "structure": {"cell": {"a": 6.52}, "sites": [["Cd", "4a", 0, 0, 0], ["Te", "4c", 0.25, 0.25, 0.25]], "relaxed_in": "r²SCAN+rVV10", "starting_structure": "a measured one from the Crystallography Open Database"}, "ground_state": {"method": "r²SCAN+rVV10", "program": "dft", "energy_above_hull_meV_per_atom": 0, "magnetic_order": "none"}, "notes_on_the_results": {"notes": ["The pair is Cd–Te (2.82 Å), whose exchange takes 4.88 eV.", "The mean distance to the atoms that were nearest to each site goes from 2.82 to 2.96 Å with Te on Cd's site and from 2.82 to 2.79 Å with Cd on Te's site.", "It has a moment of 2.00 μB. The crystal's gap in r²SCAN+rVV10 is 1.17 eV, and the swap leaves 2.0 electrons in levels about 0.3 eV under the conduction band. In so small a cell, the swap's energy can lie 0.5 eV from a lone one's.", "A learned potential (PET-OMat) gave DFT its first guess, and found no other low minimum by pushing the atoms around this pair, leaving aside any in which it goes back."]}, "run_times": {"this_property": ["The learned potential PET-OMat, relaxations of a supercell with an antisite pair (64 atoms, 1 defect position): 29 s on 16 vCPUs (AMD EPYC).", "r²SCAN+rVV10 relaxation in a fixed cell, 3 runs (64 atoms, 4 k-points, 4 steps): from 2.2 min to 5.1 min (spin-polarised) on 16 vCPUs (AMD EPYC), summing to 11 min.", "r²SCAN+rVV10 single point, 3 runs (64 atoms, spin-polarised): from 98 s (4 k-points) to 2.4 min (2×2×2 k-mesh) on 16 vCPUs (AMD EPYC), summing to 5.7 min.", "r²SCAN+rVV10 single point, 2 runs (2 atoms): 2 s (128 k-points) and 2 s (256 k-points) on 4 vCPUs (AMD EPYC).", "Together these used 4.5 vCPU-hours.", "Its runs, timed or not, include those on the perfect crystal."]}}